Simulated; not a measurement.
{"formula": "C10H10F2O6", "space_group": "P-1", "property": "effective masses", "method": {"name": "r²SCAN+rVV10 without spin–orbit coupling or phonons, as the bare bands' conductivity masses, averaged over each edge's carriers at 300 K", "program": "The DFT code and BoltzTraP2 26.3.1"}, "notes": ["A carrier's mass is the harmonic mean over directions.", "The distance to the next band is the least at one k-point, among the states within 0.1 eV of the edge.", "A density-of-states mass gives the effective density of states at 300 K, and can lie under the conductivity mass where a band isn't parabolic.", "Coordinates of k are in the reciprocal axes of the conventional cell.", "The remaining notes are on the crystal's structure and ground state.", "In a crystal of molecules, the gap in r²SCAN+rVV10 was typically 35 to 45% narrower than by G₀W₀ in our tests."], "caution": "Some of these results are doubtful; see the notes after them.", "structure": {"cell": {"a": 7.257, "b": 7.378, "c": 9.942, "alpha": 76.73, "beta": 77.93, "gamma": 87.95}, "sites": [["C", "2i", 0.0602, 0.3359, 0.2465], ["C", "2i", 0.0659, 0.986, 0.7409], ["C", "2i", 0.1149, 0.7807, 0.7446], ["C", "2i", 0.1811, 0.0832, 0.8111], ["C", "2i", 0.1844, 0.5782, 0.3229], ["C", "2i", 0.2139, 0.6927, 0.8657], ["C", "2i", 0.2324, 0.9534, 0.5248], ["C", "2i", 0.3276, 0.4849, 0.4049], ["C", "2i", 0.3234, 0.0042, 0.8675], ["C", "2i", 0.3819, 0.8069, 0.8705], ["H", "2i", 0.0852, -0.0033, 0.2257], ["H", "2i", 0.1131, 0.688, 0.3696], ["H", "2i", 0.1464, 0.2276, 0.8103], ["H", "2i", 0.2461, 0.6312, 0.2115], ["H", "2i", 0.2646, 0.4382, 0.5167], ["H", "2i", 0.3922, 0.3671, 0.3648], ["H", "2i", 0.4067, 0.0833, 0.9136], ["H", "2i", 0.4378, 0.5873, 0.3939], ["H", "2i", 0.4327, 0.3312, 0.0344], ["H", "2i", 0.492, 0.8039, 0.7772], ["O", "2i", 0.0285, 0.4508, 0.3319], ["O", "2i", 0.1132, 0.066, 0.5881], ["O", "2i", 0.205, 0.3205, 0.1645], ["O", "2i", 0.2487, 0.7887, 0.6155], ["O", "2i", 0.3129, 0.9902, 0.4037], ["O", "2i", 0.4474, 0.7256, 0.9946], ["F", "2i", 0.0856, 0.6742, 0.9894], ["F", "2i", 0.2688, 0.5174, 0.853]], "relaxed_in": "r²SCAN+rVV10", "starting_structure": "a measured one from the Crystallography Open Database"}, "values": {"electron_mass_mₑ": 14, "electron_masses_by_direction_mₑ": {"at 16° from a": 6.9, "at 19° from [11−1]": 27, "at 11° from [1−1−1]": 38}, "electron_density_of_states_mass_mₑ": 13, "effective_density_of_conduction_states_at_300_K_per_cm3": 1.1e+21, "conduction_bottom_at": "zone-boundary point k = (0.5, −0.5, 0)", "distance_to_the_next_conduction_band_eV": 0.0, "hole_mass_mₑ": 7.5, "hole_masses_by_direction_mₑ": {"at 18° from a": 4.9, "at 18° from b": 7.8, "at 10° from the normal to the ab plane": 15}, "hole_density_of_states_mass_mₑ": 7.7, "effective_density_of_valence_states_at_300_K_per_cm3": 5.3e+20, "valence_top_at": "near k = (0.14, 0.19, −0.04)", "distance_to_the_next_valence_band_eV": 0.06}, "ground_state": {"method": "r²SCAN+rVV10", "program": "dft", "energy_above_hull_meV_per_atom": 267, "magnetic_order": "none"}, "notes_on_the_results": {"notes": ["HSE06 puts the valence top at Γ, so the holes' masses may differ from these.", "The remaining notes are on the crystal's structure and ground state.", "Its volume ends 5% smaller than in the measured structure from which it began. The calculation leaves out thermal and zero-point expansion."], "on_the_method": {"known_error": "We have no test on crystals of molecules or on bands as narrow as its electrons' and holes', whose masses depend strongly on the functional, and whose real carriers often hop as small polarons."}}, "run_times": {"this_property": ["r²SCAN+rVV10 single point with band energies, 6 runs (56 atoms, 24 k-points): from 11 s (bands at 2 k-points) to 69 s (bands at 302 k-points) on 16 vCPUs, summing to 3.1 min.", "BoltzTraP2, band interpolation and Boltzmann transport (56 atoms, 6 bands, 344 irreducible k-points): 4 s on 4 vCPUs (AMD EPYC).", "Together these used 51 vCPU-minutes."]}}